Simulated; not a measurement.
{"material": "P-3m1 Sb₂Te(0001) on C2/m Ni₃Sn₄(001)", "family": "joints between two conductors", "design": {"substrate": "Ni3Sn4", "film": "Sb2Te", "fit": 1}, "method": "One abrupt interface between two stoichiometric slabs in vacuum, at 0 K, with the film strained to the substrate. Indices are on the axes of each space group's standard setting. Each crystal was relaxed beforehand in r²SCAN+rVV10 in VASP. The learned potential PET-MAD ranked its faces and endings, and with D3 chose the arrangement, and but for magnetic metals and some other magnets set the film's thinning and inner displacements and each slab's far face, which DFT holds as they are. r²SCAN+rVV10 in our DFT code (PAW, 480 eV, dipole correction) relaxed up to 6 Å on each side of the interface, and the same atoms of each slab alone, for up to three pairs of endings. The values are those of the pair with the highest work of separation less the cost of its two cuts, which is the potential's less what the bare slabs gain in DFT.", "check_against_measurements": {"summary": "The works were compared with published values for 30 pairs. The 6 pairs of solid elements, whose values rest on estimated surface energies, were 0.27 J/m² off (root mean square), but the 24 of a metal on a carbide, nitride or boride, mostly measured as liquid drops and then raised by 28% (the median by which the solid metals' calculated surface energies exceed their liquids' measured surface tensions), were 1.3 J/m² too high on average, and their differences hardly beat predicting none (1.15 against 1.26 J/m²). The work functions of 41 faces, nearly all of elements, were 0.31 eV off, and 0.11 eV too low on average. Works between other compounds, and the distance, are unchecked. About a fifth of the library was added after this comparison: most of its magnets, ordered alloys and semimetals, every crystal of over 24 atoms, and those with Pr, Nd or a noble gas.", "properties": {"work of separation": {"bar": "missed, with an error in a change of 1.18 J/m², against a bar of 0.45 and 1.44 for predicting no change", "least_change_taken_as_resolved": "1.45 J/m²"}, "contact potential": {"bar": "missed, with an error in a change of 0.41 eV, against a bar of 0.30 and 0.82 for predicting no change", "least_change_taken_as_resolved": "0.45 eV"}}}, "warnings": ["Nothing tests how far the two crystals would react in time, or whether this interface could be grown. Other faces, endings or oxygen contents can give very different values."], "caution": "Some of these results are doubtful; see the notes after them.", "substrate": {"formula": "Ni3Sn4", "space_group": "C2/m", "lattice_lengths_A": [12.135, 4.041, 5.201], "face": "(001)", "cells_in_the_ending": 1, "outer_planes_before_relaxing": "NiSn, Sn at 0.7 Å, Ni at 1.7 Å, Sn at 2.6 Å", "on_the_relaxed_bare_face": "each element's outermost atom lies at a depth of 0.0 Å for Sn and 0.1 Å for Ni", "bare_work_function_eV": 4.43}, "film": {"formula": "Sb2Te", "space_group": "P-3m1", "lattice_lengths_A": [4.316, 4.316, 17.768], "face": "(0001)", "cells_in_the_ending": 1, "outer_planes_before_relaxing": "Sb, Sb at 1.5 Å", "on_the_relaxed_bare_face": "each element's outermost atom lies at a depth of 0.0 Å for Sb and 7.9 Å for Te", "note": "The lattice lengths are the unstrained crystal's, and the bare levels the strained film's.", "bare_work_function_eV": 4.46}, "fit": "6 cells of Sb₂Te(0001) on 4 of Ni₃Sn₄(001), with [11-20] along [130], in 98.1 Å² and 138 atoms; the film is strained by +4.1% and −2.7% in the plane and −0.7% along its normal", "values": {"work_of_separation_J_per_m2": 1.02, "shortest_distance_across_A": 2.47, "contact_potential_eV": 0.02}, "standard_errors": {}, "definitions": {"work_of_separation_J_per_m2": "The energy to part the interface into two relaxed slabs, with the film still strained.", "shortest_distance_across_A": "The shortest distance between an atom of the substrate and one of the film.", "contact_potential_eV": "The film's work function less the substrate's, on the bare faces that join."}, "search": ["the learned potential PET-MAD, with D3's dispersion, relaxed 32 placings of 2 pairs of endings, and has a work of separation of 1.15 J/m² for this one", "Ni₃Sn₄ ends, before relaxing and in one cell of its face, in NiSn, Sn at 0.7 Å, Ni at 1.7 Å, Sn at 2.6 Å", "Sb₂Te ends, before relaxing and in one cell of its face, in Sb, Sb at 1.5 Å"], "other_endings": ["in the same DFT with Sb₂Te ending in Te, Sb at 1.7 Å, which ranks 0.21 J/m² behind: contact potential +0.15 eV and work of separation 0.82 J/m², with a bare work function of 4.59 eV for Sb₂Te and Te–Ni nearest across (its joined cell's furthest atom, of Te, moved 0.50 Å)"], "bonding": "shortest distance across 2.47 Å (Sb–Ni, the film's atom first); contacts within 1.17 times their covalent radii and 0.7 Å of both atoms' shortest: Sb–Ni 4.1 per nm² at 2.47–2.62 Å, Sb–Sn 5.1 per nm² at 2.95–3.17 Å", "structure": {"cell_A": [[-6.061, 6.068, 0.0], [-10.102, -6.068, 0.0], [0.0, 0.0, 44.8]], "symbols": "Ni Sn Sn Ni Sn Sn Ni Ni Sn Sn Ni Sn Sn Ni Ni Sn Sn Ni Sn Sn Ni Ni Sn Sn Ni Sn Sn Ni Ni Sn Sn Ni Sn Sn Ni Ni Sn Sn Ni Sn Sn Ni Ni Sn Sn Ni Sn Sn Ni Ni Sn Sn Ni Sn Sn Ni Ni Sn Sn Ni Sn Sn Ni Ni Sn Sn Ni Sn Sn Ni Ni Sn Sn Ni Sn Sn Ni Ni Sn Sn Ni Sn Sn Ni Te Sb Te Sb Te Sb Sb Sb Sb Te Sb Te Sb Te Sb Sb Sb Sb Te Sb Te Sb Te Sb Sb Sb Sb Te Sb Te Sb Te Sb Sb Sb Sb Te Sb Te Sb Te Sb Sb Sb Sb Te Sb Te Sb Te Sb Sb Sb Sb", "substrate_atoms": 84, "positions_from_the_learned_potential_A": [[-12.12, 0.56, 7.28], [-10.1, 2.15, 7.19], [-6.06, -1.03, 7.65], [-6.06, -3.33, 8.7], [-12.12, 0.36, 9.73], [-10.1, 3.19, 10.25], [-6.06, -1.2, 10.42], [-4.04, -0.79, 12.05], [-10.1, 0.92, 12.17], [-6.06, -2.36, 12.8], [-12.12, 1.36, 13.74], [-4.04, -0.98, 14.68], [-10.1, 1.81, 15.31], [-6.06, -2.55, 15.43], [-4.02, -2.15, 17.06], [-6.04, -0.47, 17.22], [-12.11, 2.4, 17.79], [-12.17, 0.04, 18.74], [-9.93, 3.73, 19.75], [-10.18, 0.5, 20.23], [-12.11, 2.31, 20.32], [-8.08, 0.56, 7.28], [-6.06, 2.15, 7.19], [-2.02, -1.03, 7.65], [-8.08, 2.74, 8.7], [-8.08, 0.36, 9.73], [-6.06, 3.19, 10.25], [-2.02, -1.2, 10.42], [-6.06, 5.28, 12.05], [-6.06, 0.92, 12.17], [-8.08, 3.71, 12.8], [-8.08, 1.36, 13.74], [-6.06, 5.09, 14.68], [-6.06, 1.81, 15.31], [-8.08, 3.52, 15.43], [-6.06, 3.91, 17.06], [-2.01, -0.47, 17.22], [-8.04, 2.33, 17.78], [-8.1, -0.01, 18.73], [-6.08, 3.74, 19.82], [-6.05, 0.43, 20.33], [-8.07, 2.05, 20.32], [-4.04, 0.56, 7.28], [-12.12, -3.92, 7.19], [-14.14, -1.03, 7.65], [-4.04, 2.74, 8.7], [-4.04, 0.36, 9.73], [-12.12, -2.87, 10.25], [-14.14, -1.2, 10.42], [-12.12, -0.79, 12.05], [-2.02, 0.92, 12.17], [-4.04, 3.71, 12.8], [-4.04, 1.36, 13.74], [-12.12, -0.98, 14.68], [-2.02, 1.81, 15.31], [-4.04, 3.52, 15.43], [-12.14, -2.15, 17.04], [-14.17, -0.47, 17.19], [-4.06, 2.35, 17.79], [-4.01, -0.01, 18.79], [-12.2, -2.27, 19.75], [-2.01, 0.59, 20.3], [-4.08, 2.15, 20.32], [-10.1, -5.5, 7.28], [-8.08, -3.92, 7.19], [-10.1, -1.03, 7.65], [-10.1, -3.33, 8.7], [-10.1, -5.7, 9.73], [-8.08, -2.87, 10.25], [-10.1, -1.2, 10.42], [-8.08, -0.79, 12.05], [-14.14, 0.92, 12.17], [-10.1, -2.36, 12.8], [-10.1, -4.7, 13.74], [-8.08, -0.98, 14.68], [-8.08, -4.26, 15.31], [-10.1, -2.55, 15.43], [-8.08, -2.15, 17.04], [-10.12, -0.47, 17.19], [-10.13, -3.7, 17.77], [-10.11, -6.06, 18.79], [-8.12, -2.28, 19.73], [-14.16, 0.65, 20.23], [-10.14, -3.81, 20.3], [-6.05, 0.02, 37.61], [-3.59, -0.59, 35.95], [-4.18, 1.83, 34.0], [-6.13, 0.24, 32.09], [-3.66, -0.41, 30.42], [-4.2, 1.88, 27.88], [-6.14, 0.26, 26.35], [-3.66, -0.45, 24.14], [-4.21, 2.05, 22.76], [-10.43, -0.99, 37.61], [-7.97, -1.6, 35.95], [-8.56, 0.82, 34.0], [-10.5, -0.77, 32.09], [-8.04, -1.42, 30.42], [-8.58, 0.87, 27.88], [-10.5, -0.72, 26.34], [-8.1, -1.36, 23.99], [-8.57, 1.23, 22.7], [-4.7, 4.07, 37.61], [-12.35, -2.62, 35.95], [-12.94, -0.2, 34.0], [-4.78, 4.29, 32.09], [-12.42, -2.43, 30.42], [-12.96, -0.14, 27.88], [-4.78, 4.3, 26.39], [-12.41, -2.43, 24.28], [-13.0, 0.03, 22.85], [-9.08, 3.06, 37.61], [-6.62, 2.44, 35.95], [-7.21, 4.86, 34.0], [-9.16, 3.27, 32.09], [-6.69, 2.63, 30.42], [-7.23, 4.92, 27.88], [-9.17, 3.28, 26.38], [-6.6, 2.67, 24.32], [-7.25, 5.07, 22.74], [-7.4, -4.02, 37.61], [-11.0, 1.43, 35.95], [-5.53, -2.22, 34.0], [-7.47, -3.8, 32.09], [-11.07, 1.61, 30.42], [-5.55, -2.16, 27.88], [-7.48, -3.77, 26.37], [-11.05, 1.78, 24.2], [-5.8, -2.05, 22.27], [-1.67, 1.03, 37.61], [-15.38, 0.42, 35.95], [-9.91, -3.23, 34.0], [-1.75, 1.25, 32.09], [-9.39, -5.46, 30.42], [-9.93, -3.17, 27.88], [-1.81, 1.23, 26.34], [-9.41, -5.41, 24.3], [-10.07, -3.09, 22.65]], "relaxed_positions_A": [[-12.12, 0.56, 7.28], [-10.1, 2.15, 7.19], [-6.06, -1.03, 7.65], [-6.06, -3.33, 8.7], [-12.12, 0.36, 9.73], [-10.1, 3.19, 10.25], [-6.06, -1.2, 10.42], [-4.04, -0.79, 12.05], [-10.1, 0.92, 12.17], [-6.06, -2.36, 12.8], [-12.12, 1.36, 13.74], [-4.04, -0.98, 14.68], [-10.1, 1.81, 15.31], [-6.06, -2.55, 15.43], [-4.02, -2.15, 17.06], [-6.03, -0.47, 17.21], [-12.1, 2.39, 17.78], [-12.16, 0.03, 18.69], [-9.95, 3.7, 19.74], [-10.18, 0.39, 20.24], [-12.09, 2.26, 20.29], [-8.08, 0.56, 7.28], [-6.06, 2.15, 7.19], [-2.02, -1.03, 7.65], [-8.08, 2.74, 8.7], [-8.08, 0.36, 9.73], [-6.06, 3.19, 10.25], [-2.02, -1.2, 10.42], [-6.06, 5.28, 12.05], [-6.06, 0.92, 12.17], [-8.08, 3.71, 12.8], [-8.08, 1.36, 13.74], [-6.06, 5.09, 14.68], [-6.06, 1.81, 15.31], [-8.08, 3.52, 15.43], [-6.06, 3.91, 17.08], [-2.0, -0.47, 17.21], [-8.04, 2.32, 17.77], [-8.09, -0.02, 18.7], [-6.1, 3.72, 19.84], [-6.07, 0.4, 20.33], [-8.09, 2.01, 20.31], [-4.04, 0.56, 7.28], [-12.12, -3.92, 7.19], [-14.14, -1.03, 7.65], [-4.04, 2.74, 8.7], [-4.04, 0.36, 9.73], [-12.12, -2.87, 10.25], [-14.14, -1.2, 10.42], [-12.12, -0.79, 12.05], [-2.02, 0.92, 12.17], [-4.04, 3.71, 12.8], [-4.04, 1.36, 13.74], [-12.12, -0.98, 14.68], [-2.02, 1.81, 15.31], [-4.04, 3.52, 15.43], [-12.14, -2.14, 17.05], [-14.17, -0.48, 17.18], [-4.06, 2.35, 17.8], [-4.01, -0.02, 18.78], [-12.21, -2.29, 19.75], [-2.0, 0.56, 20.31], [-4.08, 2.11, 20.33], [-10.1, -5.5, 7.28], [-8.08, -3.92, 7.19], [-10.1, -1.03, 7.65], [-10.1, -3.33, 8.7], [-10.1, -5.7, 9.73], [-8.08, -2.87, 10.25], [-10.1, -1.2, 10.42], [-8.08, -0.79, 12.05], [-14.14, 0.92, 12.17], [-10.1, -2.36, 12.8], [-10.1, -4.7, 13.74], [-8.08, -0.98, 14.68], [-8.08, -4.26, 15.31], [-10.1, -2.55, 15.43], [-8.09, -2.14, 17.05], [-10.12, -0.46, 17.17], [-10.13, -3.7, 17.78], [-10.1, -6.08, 18.79], [-8.12, -2.31, 19.72], [-14.13, 0.61, 20.23], [-10.12, -3.86, 20.3], [-6.05, -0.01, 37.75], [-3.59, -0.63, 36.09], [-4.18, 1.79, 34.14], [-6.12, 0.21, 32.23], [-3.66, -0.44, 30.56], [-4.2, 1.85, 28.02], [-6.11, 0.23, 26.49], [-3.7, -0.51, 24.14], [-4.21, 2.01, 22.79], [-10.43, -1.02, 37.75], [-7.97, -1.64, 36.09], [-8.56, 0.78, 34.14], [-10.5, -0.81, 32.23], [-8.04, -1.45, 30.56], [-8.58, 0.84, 28.02], [-10.48, -0.77, 26.46], [-8.14, -1.36, 23.93], [-8.57, 1.26, 22.7], [-4.7, 4.03, 37.75], [-12.35, -2.65, 36.09], [-12.93, -0.23, 34.14], [-4.77, 4.25, 32.23], [-12.41, -2.47, 30.56], [-12.95, -0.17, 28.02], [-4.77, 4.27, 26.52], [-12.41, -2.49, 24.31], [-13.0, -0.02, 22.89], [-9.08, 3.02, 37.75], [-6.62, 2.41, 36.09], [-7.21, 4.83, 34.14], [-9.15, 3.24, 32.23], [-6.69, 2.59, 30.56], [-7.23, 4.88, 28.02], [-9.16, 3.25, 26.52], [-6.61, 2.65, 24.37], [-7.25, 5.06, 22.79], [-7.4, -4.06, 37.75], [-11.0, 1.39, 36.09], [-5.52, -2.25, 34.14], [-7.47, -3.84, 32.23], [-11.07, 1.58, 30.56], [-5.55, -2.2, 28.02], [-7.48, -3.82, 26.51], [-11.1, 1.79, 24.19], [-5.8, -2.07, 22.24], [-1.67, 1.0, 37.75], [-15.38, 0.38, 36.09], [-9.9, -3.26, 34.14], [-1.74, 1.22, 32.23], [-9.38, -5.5, 30.56], [-9.92, -3.21, 28.02], [-1.78, 1.21, 26.48], [-9.4, -5.43, 24.33], [-10.06, -3.13, 22.65]], "largest_force_eV_per_A": 0.02}, "notes_on_the_results": {"warnings": ["Sb₂Te has few states at its Fermi level, which its faces, strain or doping can therefore move, and it's calculated without spin–orbit coupling."]}, "run_times": ["structure search with the learned potential PET-MAD and D3 (138 atoms): 244 s on 16 vCPUs (AMD EPYC).", "r²SCAN+rVV10 relaxation of a slab in our DFT code, 5 runs (54 to 138 atoms): 46 to 432 s each on 16 vCPUs (AMD EPYC, Intel Xeon).", "r²SCAN+rVV10 single point of a slab in our DFT code, 3 runs (84 to 138 atoms): 200 to 879 s each on 60 vCPUs (AMD EPYC, Intel Xeon).", "r²SCAN+rVV10 single point of a slab in our DFT code, 2 runs (54 atoms): 103 to 287 s each on 16 vCPUs (AMD EPYC, Intel Xeon)."]}